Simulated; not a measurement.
{"formula": "V5CrFe4", "space_group": "P4/mmm", "property": "magnetic ground state among collinear orders", "method": {"name": "r²SCAN", "program": "dft", "known_error": "On metals of V to Ni other than oxides and halides in our tests, it told rightly whether a magnet has a net moment or is an antiferromagnet in 82 of 96, made strong magnets' net moments 14% too large on average, and gave moments to 13 of 22 that have no magnetic order. Its competing phases and elements may have used any of our builds. Put on one zero, their energies agreed within 0.13 meV per atom in nine of ten, but about one magnetic run in fifty ended in another state."}, "notes": ["The moments are spins alone, and a site's is that within a sphere whose radius is about 0.4 of its atom's shortest bond.", "A label such as V1 counts that element's sites, in the structure's order.", "The polarisation is averaged over about 0.1 eV.", "Moments that are too large can reverse the polarisation's sign, as they do in iron.", "r²SCAN puts the magnetic metals Cr, Fe and Co too low in energy beside many of their compounds, so one that has been made can seem unstable, most of all where that element is among its competing phases.", "In our tests r²SCAN made most magnetic metals' net moments too large, a few by over half. A weak moment can be several times too large, and even a large one may not be real."], "caution": "Some of these results are doubtful; see the notes after them.", "values": {"magnetic_order": "ferrimagnetic", "kind_of_order_is_decided_in_this_method": true, "net_moment_μB_per_formula_unit": 2.78, "magnetisation_T": 0.25, "site_moments_μB": {"V1": -1.5, "V2": -1.5, "V3": -1.41, "Cr": 1.86, "Fe1": 2.55, "Fe2": 2.44}, "spin_polarisation_at_fermi_level_percent": 16, "list_of_orders": [{"order": "the ground state's order (spins opposed in all of the Fe2–V3 pairs at 2.53 Å, all of the Fe1–V2 pairs at 2.54 Å, all of the Fe1–V1 pairs at 2.56 Å and none of the Fe1–Fe1 pairs at 2.95 Å)", "energy_meV_per_magnetic_atom": 0}, {"order": "spins opposed in all of the Fe2–V3 pairs at 2.53 Å, half of the Fe1–V2 pairs at 2.54 Å, half of the Fe1–V1 pairs at 2.56 Å and none of the Fe1–Fe1 pairs at 2.95 Å (0.3 to 1.4 μB on V)", "energy_meV_per_magnetic_atom": 53}, {"order": "spins opposed in half of the Fe2–V3 pairs at 2.53 Å, all of the Fe1–V2 pairs at 2.54 Å, all of the Fe1–V1 pairs at 2.56 Å and none of the Fe1–Fe1 pairs at 2.95 Å (0.3 to 1.5 μB on V)", "energy_meV_per_magnetic_atom": 55}]}, "structure": {"cell": {"a": 2.949, "c": 14.702}, "sites": [["V", "1a", 0, 0, 0], ["V", "2g", 0, 0, 0.1999], ["V", "2g", 0, 0, 0.3994], ["Cr", "1d", 0.5, 0.5, 0.5], ["Fe", "2h", 0.5, 0.5, 0.1011], ["Fe", "2h", 0.5, 0.5, 0.3019]], "relaxed_in": "r²SCAN", "starting_structure": "a calculated one from the Alexandria database"}, "ground_state": {"method": "r²SCAN", "program": "dft", "energy_above_hull_meV_per_atom": 26}, "notes_on_the_results": {"notes": ["By their coarse meshes of k-points, the list's energies can be several meV off.", "Spins are opposed in all of the Fe2–V3 pairs at 2.53 Å and in all of the Fe1–V2 pairs at 2.54 Å.", "This is the lowest state found from 95 collinear starts. The list's distances and energies, per V or Cr or Fe atom, are from rougher runs with fewer k-points, on the structure relaxed from parallel spins. Some spins of a parallel start turned over by themselves, so there is no relaxed parallel state to compare with. The list leaves out further states, from +63 up."]}}